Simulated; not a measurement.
{"formula": "Na3Fe(BO3)(PO4)", "space_group": "P2_1/m", "property": "magnetic ground state among collinear orders", "method": {"name": "r²SCAN+U (U = 2.5 eV on Fe)", "program": "dft", "known_error": "On oxides and halides with a U in our tests, it told rightly whether a magnet has a net moment or is an antiferromagnet in 158 of 184, missed measured ordered moments by 0.3 μB on average, and gave an order to 10 of 11 that really have none. Its competing phases and elements may have used any of our builds. Put on one zero, their energies agreed within 0.13 meV per atom in nine of ten, but about one magnetic run in fifty ended in another state."}, "notes": ["The moments are spins alone, and a site's is that within a sphere whose radius is about 0.4 of its atom's shortest bond.", "A label such as O1 counts that element's sites, in the structure's order.", "In our tests on oxides, the gap in r²SCAN with a U missed measured ones by 0.5 eV on average, and was about as often too wide as too narrow."], "caution": "Some of these results are doubtful; see the notes after them.", "structure": {"cell": {"a": 5.2, "b": 6.588, "c": 8.838, "beta": 91.1}, "sites": [["Na", "2e", 0.2417, 0.25, 0.0736], ["Na", "4f", 0.2481, 0.5017, 0.7475], ["Fe", "2e", 0.7754, 0.25, 0.6622], ["B", "2e", 0.7308, 0.25, 0.9348], ["P", "2e", 0.2835, 0.25, 0.4228], ["O", "2e", 0.1318, 0.25, 0.5698], ["O", "2e", 0.5273, 0.25, 0.8282], ["O", "2e", 0.5756, 0.25, 0.4628], ["O", "2e", 0.6987, 0.25, 0.0844], ["O", "2e", 0.9679, 0.25, 0.8641], ["O", "4f", 0.217, 0.0634, 0.3248]], "relaxed_in": "r²SCAN+U (U = 2.5 eV on Fe)", "starting_structure": "a calculated one from the Materials Project"}, "values": {"magnetic_order": "antiferromagnetic", "kind_of_order_is_decided_in_this_method": true, "net_moment_μB_per_formula_unit": 0.0, "site_moments_μB": {"Fe": [3.99, -3.99], "O1": [0.05, -0.05], "O2": [0.12, -0.12], "O3": [0.06, -0.06], "O5": [0.11, -0.11], "O6": [0.05, -0.05]}, "list_of_orders": [{"order": "the ground state's order (spins opposed in half of the Fe–Fe pairs at 4.98 Å, 1/4 at 5.20 Å and half at 7.17 Å)", "energy_meV_per_magnetic_atom": -8.7}, {"order": "spins opposed in half of the Fe–Fe pairs at 4.98 Å, 3/4 at 5.20 Å and half at 7.17 Å", "energy_meV_per_magnetic_atom": -7.8}, {"order": "spins opposed in all of the Fe–Fe pairs at 4.98 Å, half at 5.20 Å and none at 7.17 Å", "energy_meV_per_magnetic_atom": -2.1}, {"order": "spins opposed in all of the Fe–Fe pairs at 4.98 Å, half at 5.20 Å and all at 7.17 Å", "energy_meV_per_magnetic_atom": -2.1}, {"order": "parallel spins", "energy_meV_per_magnetic_atom": 0}]}, "ground_state": {"method": "r²SCAN+U", "program": "dft", "energy_above_hull_meV_per_atom": 26}, "notes_on_the_results": {"notes": ["By their coarse meshes of k-points, the list's energies can be several meV off.", "Spins are opposed in half of the Fe–Fe pairs at 4.98 Å and in 1/4 at 5.20 Å. The spins form alternating (012) layers, 3.7 Å apart.", "This is the lowest state found from 11 collinear starts. The list's distances and energies, per Fe, are from rougher runs with fewer k-points, on the structure relaxed from parallel spins. With the full k-points, and relaxed only where that promised a gain, this state lies 8.7 meV per Fe below parallel spins. Relaxing this order promised next to no gain, so its structure is the one to which the parallel start relaxed. The list leaves out further states, from −1.1 up."]}}